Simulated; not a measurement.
{"step": "CCCH2CH(O)CC* → CCCH2CHO* + C2*", "face": "W(110)", "about": "Part of a network of reactions for the thermal atomic layer deposition of W on itself. The slab was cut from the crystal at rev-vdW-DF2's lattice (a = 3.172 Å), and is 6.7 Å thick, with its lowest 50% of atoms held. In rev-vdW-DF2's tests of this slab with Cl, CO and an adatom, a finer k-mesh than the energies' moved an energy of adsorption by up to 0.04 eV (2.1%), a wider cell (where the site was the same) by 0.010 eV (0.5%), and more held layers by 0.02 eV (0.8%), where the percentages are of those energies' mean size.", "method": "Plane-wave PAW DFT in our DFT code. rev-vdW-DF2 made the structures and vibrations, from starts that learned potentials proposed, and r²SCAN+rVV10, optB88-vdW and RPBE are single points on those structures. optB88-vdW is close kin to rev-vdW-DF2, so their agreement shows little, and RPBE has no dispersion, so it binds large fragments too weakly. A star marks what is adsorbed. Each fragment is alone in its cell on a clean face, where a film that grows is crowded and rough. Energies are electronic, with no zero-point energy unless they say so. The slab is W64, with its lowest 32 atoms held, in a cell of 1.14 nm² by 25 Å, with a dipole correction. Its k-mesh is 3×3 for structures and 3×3 for energies, which are extrapolated from a Gaussian smearing of 0.2 eV. Each energy had a search for lower electronic states. rev-vdW-DF2's also tested for a magnet, and the other methods have spin only where it found one. Wavenumbers are with the slab held still, so by the reduced mass the stretch of a bond to one of its atoms is too low, by up to about half where that atom is much the lighter. Reactants and products are each at their lowest found, and apart, from runs that aren't among those timed here. Atoms count as bonded within 1.22 times the sum of their covalent radii plus 0.1 Å, and hollows of different stacking aren't told apart.", "search": "The learned potential PET-MAD began 18 scans and 40 guesses with the bonds half made, and refined the lowest, which it also tried at 24 other places. Another learned potential climbed from 32 copies of the lowest tops. DFT tried 2 of the lowest paths, and a lower one may exist. Moves between sites and conformers are taken to be faster than the step. One calculator jumped between all these structures, which is the likely cause of any warning on its trajectory's energy.", "known_errors": ["Against 15 barriers of small molecules on Ru, Rh, Ir and NiAl, derived from measurements (three are those of functionals that match molecular beams, one of them RPBE), the mean absolute error was 0.41 eV (46% of the mean size) in rev-vdW-DF2, 0.50 (55%) in r²SCAN+rVV10, 0.35 (39%) in optB88-vdW and 0.16 (18%) in RPBE. On average rev-vdW-DF2 put the 7 from the gas 0.56 eV (77%) too low, the 5 splittings on the surface 0.29 eV (31%) too low and the 3 recombinations 0.28 eV (22%) too high. In rev-vdW-DF2, 29 differences between them of over 0.2 eV (0.87 on average) were 58% off, and 86% had the right sign. So rev-vdW-DF2 missed our pass mark (0.2 eV and 25%, with differences under 50% off and 85% right in sign). RPBE met it. Trends between faces are barely tested. No measured case had a halogen, a precursor or a large ligand, or was on Mo or a silicide.", "A random 162 steps were searched again on PET-MAD alone, about three times as hard and from another seed. In rev-vdW-DF2 its top was over 0.1 eV lower (about 14% of a typical barrier) in 24, and that much higher in 11. Only 10 of the lower ones were converged saddles that lead to the products, and those were at most 0.5 eV lower.", "As a test of the program alone, VASP made r²SCAN+rVV10 single points on the same structures for 1099 steps of smaller fragments without spin. Its barriers differed from our DFT code's by a mean 0.004 eV (0.6% of their mean size), and by at most 0.03."], "outcome": "The top is a saddle that was converged on DFT's forces, with a negative curvature along its mode. DFT relaxations from its two sides gave the structures before and after it. Those could stop at 0.05 eV/Å, so either may be a shelf and no true minimum.", "top_above_the_reactants_eV": {"rev-vdW-DF2": 0.69, "r²SCAN+rVV10": 0.73, "optB88-vdW": 0.65, "RPBE": 0.56, "range": "0.17 eV, 26% of their mean size (0.08 eV without RPBE)"}, "reaction_energy_eV": {"rev-vdW-DF2": -0.25, "r²SCAN+rVV10": -0.41, "optB88-vdW": -0.25, "RPBE": -0.3, "range": "0.16 eV, 53% of their mean size (0.16 eV without RPBE)", "signs": "agree"}, "rates": {"about": "By transition-state theory, at kT/h over the highest in free energy of the top and the two sides, with no tunnelling, diffusion or count of equivalent paths. Where two fragments meet, a constant is per site, and is to be multiplied by both coverages. The adsorbate's atoms vibrate harmonically on a rigid slab, with imaginary modes and those under 50 cm⁻¹ raised to that, which understates the entropy of what is loosely bound.", "°C": [200, 300, 400], "forward": {"rev-vdW-DF2_zero_point_change_to_the_top_eV": -0.09, "rev-vdW-DF2_prefactor_over_the_top_at_300_°C_per_s": "1.9e+13", "log10_rate_constant_per_s": {"rev-vdW-DF2": [6.8, 8.0, 8.9], "r²SCAN+rVV10": [6.4, 7.7, 8.6], "optB88-vdW": [7.2, 8.4, 9.2], "RPBE": [8.2, 9.2, 9.9], "range": [1.8, 1.5, 1.3], "range_without_RPBE": [0.8, 0.7, 0.6]}}, "backward": {"rev-vdW-DF2_zero_point_change_to_the_top_eV": -0.01, "rev-vdW-DF2_prefactor_over_the_top_at_300_°C_per_s": "7.1e+12", "log10_rate_constant_per_s": {"rev-vdW-DF2": [3.0, 4.7, 6.0], "r²SCAN+rVV10": [0.9, 3.0, 4.5], "optB88-vdW": [3.4, 5.1, 6.3], "RPBE": [3.8, 5.4, 6.6], "range": [2.9, 2.4, 2.1], "range_without_RPBE": [2.5, 2.1, 1.8]}}}, "in_rev-vdW-DF2": {"apart": {"CCCH2CH(O)CC*": "C to 3 W (×3); O to 2 W; C to 2 W", "C2*": "C to 3 W (×2)", "CCCH2CHO*": "C to 3 W (×2); C to 1 W; O to 3 W"}, "along_the_path": {"before": {"eV_against_the_top_on_the_structures_mesh": -0.67, "parting_C6–C9_Å": 1.57, "bonded": "C to 3 W (×4); O to 1 W"}, "top": {"eV_against_the_top_on_the_structures_mesh": 0.0, "parting_C6–C9_Å": 2.35, "bonded": "C to 3 W (×4); O to 1 W"}, "after": {"eV_against_the_top_on_the_structures_mesh": -0.1, "parting_C6–C9_Å": 3.27, "bonded": "C to 3 W (×4); O to 1 W"}}, "at_the_top": {"bonds_to_the_slab_Å": {"C1–W(s)": [2.01, 2.18, 2.19], "C2–W(s)": [2.2, 2.27, 2.41], "O8–W(s)": [2.04], "C9–W(s)": [2.1, 2.23, 2.28], "C10–W(s)": [2.06, 2.21, 2.22]}, "own_bonds_Å": {"C1–C2": 1.42, "C2–C3": 1.52, "C3–C6": 1.51, "C6–O8": 1.29, "C9–C10": 1.37}, "bader_charge_e": -3.25, "bader_charges_e": {"C1": -0.91, "C2": -0.56, "C3": 0.06, "C6": 0.73, "O8": -1.16, "C9": -0.75, "C10": -0.82}, "work_function_eV": {"clean": 5.02, "with_it": 4.48}, "d_band_centre_of_the_bonded_atoms_when_clean_eV": 0.0, "largest_move_of_a_slab_atom_Å": 0.22, "wavenumbers_cm-1": "154i 152 232 243 342 355 373 379 430 441 463 471 487 555 594 688 747 855 897 982 1134 1224 1252 1271 1293 1360 1383 2872 2970 3000", "structure_Å": "C1 0.00 0.00 1.33; C2 -1.20 0.72 1.59; C3 -1.89 0.79 2.94; H4 -1.56 -0.06 3.57; H5 -1.62 1.72 3.47; C6 -3.39 0.74 2.83; H7 -3.99 1.20 3.63; O8 -3.99 -0.17 2.13; C9 -3.71 2.58 1.42; C10 -4.81 3.40 1.36; W(s) -1.48 -0.86 -0.02; W(s) 1.32 -0.89 0.10; W(s) 0.36 1.76 0.07; W(s) -2.35 1.78 0.05; W(s) -4.21 -0.83 0.22; W(s) -5.17 1.74 -0.04; W(s) -3.29 4.35 0.05; W(s) -6.12 4.38 0.10"}}, "run_times": ["a search for a fragment's poses with the learned potential PET-MAD (74 atoms): 507 s on 16 vCPUs (Intel Xeon).", "a search for a step's saddles with the learned potential PET-MAD (74 atoms): 422 s on 16 vCPUs (Intel Xeon).", "rev-vdW-DF2 search for a saddle and its ends in our DFT code, with the learned potential PET-MAD choosing the steps (74 atoms): 1,627 s on 16 vCPUs (AMD EPYC).", "rev-vdW-DF2 relaxation of a slab in our DFT code (64 atoms): 78 s on 16 vCPUs (Intel Xeon).", "rev-vdW-DF2 single point on a slab in our DFT code, with a search for lower electronic states, 3 runs (64 to 74 atoms): 122 to 468 s each on 16 vCPUs (AMD EPYC, Intel Xeon).", "r²SCAN+rVV10 single point on a slab in our DFT code, with a search for lower electronic states, 2 runs (64 to 74 atoms): 151 to 197 s each on 16 vCPUs (AMD EPYC).", "optB88-vdW single point on a slab in our DFT code, with a search for lower electronic states, 2 runs (64 to 74 atoms): 45 to 87 s each on 16 vCPUs (AMD EPYC, Intel Xeon).", "RPBE single point on a slab in our DFT code, with a search for lower electronic states, 2 runs (64 to 74 atoms): 29 to 43 s each on 16 vCPUs (AMD EPYC).", "searches for saddles and their ends with a learned potential, and not DFT (74 atoms): 22 s on one shared H100.", "rev-vdW-DF2 force constants of an adsorbate by finite differences in our DFT code, 2 runs (74 atoms): 863 to 2,011 s each on 16 vCPUs (Intel Xeon)."]}